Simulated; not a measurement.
{"formula": "Ba2Mg6CuZn", "space_group": "Fm-3m", "property": "electric field gradients and quadrupole couplings", "method": {"name": "r²SCAN", "program": "dft", "known_error": "In our tests on 74 crystals, none a known magnet or with a U, 83 quadrupole couplings lay typically 10% from the measured ones, but small ones can be far off, and in four salts with nearly degenerate d orbitals Fe's Mössbauer splittings were mostly 1.6 to 3 times too large."}, "notes": ["The gradients are for atoms at rest. Vzz is the tensor's principal value of largest size. A coupling is the size of eQVzz/h, for the isotope's tabulated quadrupole moment Q (Stone, IAEA, INDC(NDS)-0833, 2021).", "The gradients are those of the magnetic state, whose order, uneven filling of the orbitals or slight distortion can give a site a gradient or an asymmetry that the structure's symmetry forbids. Where it makes a site's atoms differ, the largest is given. An NQR line leaves out the hyperfine field of that order, which would split it.", "The remaining notes are on the crystal's structure and ground state.", "r²SCAN can give a metal moments that are too large, or that the real one lacks, and can choose the wrong order."], "values": {"sites": {"Ba": {"Vzz_1e21_V_per_m2": 0.0}, "Mg": {"Vzz_1e21_V_per_m2": -2.59, "asymmetry": 0.0, "Vzz_axis": "along ⟨100⟩ (along its bonds to Cu and Zn)", "isotope": "25Mg", "quadrupole_coupling_size_MHz": 12.5, "highest_NQR_line_MHz": 3.74}, "Cu": {"Vzz_1e21_V_per_m2": 0.0}, "Zn": {"Vzz_1e21_V_per_m2": 0.0}}}, "structure": {"cell": {"a": 10.363}, "sites": [["Ba", "8c", 0.25, 0.25, 0.25], ["Mg", "24e", 0.2439, 0, 0], ["Cu", "4a", 0, 0, 0], ["Zn", "4b", 0.5, 0.5, 0.5]], "relaxed_in": "r²SCAN", "starting_structure": "a calculated one from the Alexandria database"}, "ground_state": {"method": "r²SCAN", "program": "dft", "energy_above_hull_meV_per_atom": 92, "magnetic_order": "ferromagnetic"}, "notes_on_the_results": {"notes": ["Among the atoms of Mg, Vzz lies along 3 different directions."]}, "run_times": {"this_property": ["r²SCAN single point with electric field gradients, 2 runs (10 atoms, spin-polarised): 22 s (9×9×9 k-mesh) and 33 s (11×11×11 k-mesh) on 16 vCPUs (AMD EPYC)."]}}